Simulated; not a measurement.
{"material": "P6₄22 TaSi₂(10-10) on I4/mcm W₅Si₃(110)", "family": "joints between two conductors", "design": {"substrate": "W5Si3", "film": "TaSi2", "fit": 1}, "method": "One abrupt interface between two stoichiometric slabs in vacuum, at 0 K, with the film strained to the substrate. Indices are on the axes of each space group's standard setting. Each crystal was relaxed beforehand in r²SCAN+rVV10 in VASP. The learned potential PET-MAD ranked its faces and endings, and with D3 chose the arrangement, and but for magnetic metals and some other magnets set the film's thinning and inner displacements and each slab's far face, which DFT holds as they are. r²SCAN+rVV10 in our DFT code (PAW, 480 eV, dipole correction) relaxed up to 6 Å on each side of the interface, and the same atoms of each slab alone, for up to three pairs of endings. The values are those of the pair with the highest work of separation less the cost of its two cuts, which is the potential's less what the bare slabs gain in DFT.", "check_against_measurements": {"summary": "The works were compared with published values for 30 pairs. The 6 pairs of solid elements, whose values rest on estimated surface energies, were 0.27 J/m² off (root mean square), but the 24 of a metal on a carbide, nitride or boride, mostly measured as liquid drops and then raised by 28% (the median by which the solid metals' calculated surface energies exceed their liquids' measured surface tensions), were 1.3 J/m² too high on average, and their differences hardly beat predicting none (1.15 against 1.26 J/m²). The work functions of 41 faces, nearly all of elements, were 0.31 eV off, and 0.11 eV too low on average. Works between other compounds, and the distance, are unchecked. About a fifth of the library was added after this comparison: most of its magnets, ordered alloys and semimetals, every crystal of over 24 atoms, and those with Pr, Nd or a noble gas.", "properties": {"work of separation": {"bar": "missed, with an error in a change of 1.18 J/m², against a bar of 0.45 and 1.44 for predicting no change", "least_change_taken_as_resolved": "1.45 J/m²"}, "contact potential": {"bar": "missed, with an error in a change of 0.41 eV, against a bar of 0.30 and 0.82 for predicting no change", "least_change_taken_as_resolved": "0.45 eV"}}}, "warnings": ["Nothing tests how far the two crystals would react in time, or whether this interface could be grown. Other faces, endings or oxygen contents can give very different values."], "caution": "Some of these results are doubtful; see the notes after them.", "substrate": {"formula": "W5Si3", "space_group": "I4/mcm", "lattice_lengths_A": [9.595, 9.595, 4.925], "face": "(110)", "cells_in_the_ending": 1, "outer_planes_before_relaxing": "W₂Si, W₂ at 1.0 Å, W₂Si₂ at 2.4 Å", "on_the_relaxed_bare_face": "each element's outermost atom lies at a depth of 0.0 Å for Si and 0.3 Å for W", "bare_work_function_eV": 4.7}, "film": {"formula": "TaSi2", "space_group": "P6_422", "lattice_lengths_A": [4.767, 4.767, 6.553], "face": "(10-10)", "cells_in_the_ending": 1, "outer_planes_before_relaxing": "Ta, Si₂ at 0.7 Å, Si at 1.3 Å, Ta₂ at 2.1 Å", "on_the_relaxed_bare_face": "each element's outermost atom lies at a depth of 0.0 Å for Ta and 0.3 Å for Si", "note": "The lattice lengths are the unstrained crystal's, and the bare levels the strained film's.", "bare_work_function_eV": 3.93}, "fit": "2 cells of TaSi₂(10-10) on 2 of W₅Si₃(110), with [1-210] along [001], in 66.8 Å² and 118 atoms; the film is strained by +3.5% and +3.3% in the plane and −1.1% along its normal", "values": {"work_of_separation_J_per_m2": 4.28, "shortest_distance_across_A": 2.4, "contact_potential_eV": -0.78}, "standard_errors": {}, "definitions": {"work_of_separation_J_per_m2": "The energy to part the interface into two relaxed slabs, with the film still strained.", "shortest_distance_across_A": "The shortest distance between an atom of the substrate and one of the film.", "contact_potential_eV": "The film's work function less the substrate's, on the bare faces that join."}, "search": ["the learned potential PET-MAD, with D3's dispersion, relaxed 64 placings of 6 pairs of endings, and has a work of separation of 4.33 J/m² for this one", "W₅Si₃ ends, before relaxing and in one cell of its face, in W₂Si, W₂ at 1.0 Å, W₂Si₂ at 2.4 Å", "TaSi₂ ends, before relaxing and in one cell of its face, in Ta, Si₂ at 0.7 Å, Si at 1.3 Å, Ta₂ at 2.1 Å", "TaSi₂ is chiral, and the search may have laid it in either hand"], "other_endings": ["in the same DFT with TaSi₂ ending in Si₂, Si at 0.7 Å, Ta₂ at 1.4 Å, Si at 2.2 Å, which ranks 0.32 J/m² behind: contact potential −0.31 eV and work of separation 3.93 J/m², with a bare work function of 4.40 eV for TaSi₂ and Si–Si nearest across (its joined cell's furthest atom, of Si, moved 0.56 Å)", "in the same DFT with W₅Si₃ ending in Si, W₂Si at 1.0 Å, W₂ at 2.0 Å (the cut goes through a plane of Si₂, and leaves it partly filled, with Si), which ranks 0.52 J/m² behind: contact potential −1.02 eV and work of separation 3.81 J/m², with a bare work function of 4.95 eV for W₅Si₃ and Si–Si nearest across (its joined cell's furthest atom, of Si, moved 2.46 Å; less sure, for a rearranged joined cell and a rearranged bare slab)"], "bonding": "shortest distance across 2.40 Å (Si–Si, the film's atom first); contacts within 1.17 times their covalent radii and 0.7 Å of both atoms' shortest: Si–Si 4.5 per nm² at 2.40–2.55 Å, Si–W 20.9 per nm² at 2.48–3.06 Å, Ta–W 13.5 per nm² at 2.56–3.31 Å, Ta–Si 1.5 per nm² at 2.89 Å", "structure": {"cell_A": [[4.925, 0.0, 0.0], [0.0, 13.57, 0.0], [0.0, 0.0, 38.4]], "symbols": "Si Si W W Si W W W W Si Si W W Si W W Si Si W W Si W W W W Si Si W W Si W W Si Si W W Si W W W W Si Si W W Si W W Si Si W W Si W W W W Si Si W W Si W W Si Si Si Ta Ta Si Si Si Ta Si Si Si Ta Ta Si Si Si Ta Si Si Si Ta Ta Si Si Si Ta Si Si Si Ta Ta Si Si Si Ta Si Si Si Ta Ta Si Si Si Ta Si Si Si Ta Ta Si Si Si Ta", "substrate_atoms": 64, "positions_from_the_learned_potential_A": [[1.23, 0.01, 6.78], [3.69, 0.0, 6.79], [4.92, 4.76, 7.89], [0.0, 2.03, 7.89], [2.46, 3.39, 7.88], [2.46, 1.05, 8.84], [2.46, 5.73, 8.84], [1.23, 3.39, 10.27], [3.7, 3.39, 10.27], [0.0, 5.69, 10.22], [0.0, 1.1, 10.22], [2.47, 5.78, 11.59], [2.46, 1.0, 11.59], [2.46, 3.39, 12.51], [4.93, 2.03, 12.62], [4.93, 4.76, 12.62], [3.69, 0.0, 13.62], [1.23, 0.0, 13.62], [2.45, 4.76, 14.66], [2.46, 2.05, 14.59], [4.92, 3.4, 14.74], [0.0, 1.0, 15.6], [4.92, 5.77, 15.64], [3.68, 3.44, 17.02], [1.21, 3.4, 17.04], [2.41, 5.71, 17.12], [2.49, 1.17, 16.96], [4.82, 5.71, 18.52], [0.06, 0.98, 18.15], [4.83, 3.25, 19.37], [2.54, 1.9, 19.39], [2.25, 4.62, 19.46], [3.69, 6.79, 6.78], [1.23, 6.79, 6.79], [2.46, 11.55, 7.89], [2.46, 8.81, 7.89], [4.92, 10.18, 7.88], [4.93, 7.84, 8.84], [0.0, 12.52, 8.84], [3.69, 10.18, 10.27], [1.23, 10.18, 10.27], [2.47, 12.47, 10.22], [2.46, 7.88, 10.22], [0.0, 12.57, 11.59], [0.0, 7.78, 11.59], [4.93, 10.18, 12.51], [2.46, 8.81, 12.62], [2.46, 11.54, 12.62], [1.23, 6.78, 13.62], [3.69, 6.78, 13.62], [0.01, 11.55, 14.61], [4.92, 8.81, 14.63], [2.46, 10.18, 14.71], [2.45, 7.78, 15.67], [2.48, 12.58, 15.69], [1.26, 10.15, 16.98], [3.72, 10.16, 16.94], [0.03, 12.39, 17.0], [0.01, 7.81, 17.01], [2.55, 12.71, 18.37], [2.4, 7.84, 18.45], [2.6, 10.38, 19.27], [4.75, 8.93, 19.21], [0.19, 11.56, 19.46], [3.81, 5.42, 31.62], [1.66, 2.77, 31.62], [0.27, 0.71, 31.29], [1.45, 5.26, 30.59], [4.01, 2.94, 30.59], [2.73, 0.71, 29.96], [1.56, 3.02, 29.14], [3.9, 5.19, 29.15], [0.27, 0.71, 28.56], [1.57, 5.26, 27.91], [3.9, 2.95, 27.91], [2.73, 0.71, 27.31], [3.96, 5.26, 26.55], [1.5, 2.95, 26.55], [0.25, 0.72, 25.85], [4.03, 2.98, 25.16], [1.45, 5.24, 25.21], [2.69, 0.73, 24.54], [4.08, 5.22, 23.88], [1.42, 3.0, 23.92], [0.22, 0.7, 23.35], [1.59, 5.28, 22.54], [3.98, 2.92, 22.46], [2.65, 0.68, 21.74], [1.45, 3.02, 21.34], [4.09, 5.23, 21.14], [0.18, 0.7, 20.68], [3.81, 12.21, 31.62], [1.66, 9.56, 31.62], [0.27, 7.49, 31.29], [1.45, 12.05, 30.59], [4.01, 9.72, 30.59], [2.73, 7.49, 29.96], [1.56, 9.81, 29.14], [3.9, 11.97, 29.15], [0.27, 7.5, 28.56], [1.57, 12.04, 27.91], [3.9, 9.73, 27.91], [2.73, 7.5, 27.31], [3.96, 12.04, 26.55], [1.5, 9.74, 26.55], [0.28, 7.5, 25.85], [4.05, 9.75, 25.13], [1.41, 12.03, 25.17], [2.78, 7.48, 24.54], [3.98, 12.01, 23.92], [1.49, 9.77, 23.89], [0.32, 7.52, 23.37], [1.39, 12.05, 22.52], [4.01, 9.77, 22.41], [3.09, 7.45, 21.61], [1.47, 9.66, 21.24], [3.72, 12.17, 21.35], [0.7, 7.15, 20.78]], "relaxed_positions_A": [[1.23, 0.01, 6.78], [3.69, 0.0, 6.79], [4.92, 4.76, 7.89], [0.0, 2.03, 7.89], [2.46, 3.39, 7.88], [2.46, 1.05, 8.84], [2.46, 5.73, 8.84], [1.23, 3.39, 10.27], [3.7, 3.39, 10.27], [0.0, 5.69, 10.22], [0.0, 1.1, 10.22], [2.47, 5.78, 11.59], [2.46, 1.0, 11.59], [2.46, 3.39, 12.51], [4.93, 2.03, 12.62], [4.93, 4.76, 12.62], [3.69, 0.0, 13.62], [1.23, 0.0, 13.62], [2.46, 4.77, 14.67], [2.47, 2.04, 14.63], [4.95, 3.4, 14.75], [0.02, 1.0, 15.61], [4.92, 5.77, 15.68], [3.69, 3.41, 17.01], [1.23, 3.41, 17.07], [2.47, 5.66, 17.14], [2.48, 1.12, 17.0], [4.91, 5.78, 18.47], [0.04, 0.94, 18.18], [4.85, 3.23, 19.31], [2.49, 1.98, 19.4], [2.36, 4.71, 19.62], [3.69, 6.79, 6.78], [1.23, 6.79, 6.79], [2.46, 11.55, 7.89], [2.46, 8.81, 7.89], [4.92, 10.18, 7.88], [4.93, 7.84, 8.84], [0.0, 12.52, 8.84], [3.69, 10.18, 10.27], [1.23, 10.18, 10.27], [2.47, 12.47, 10.22], [2.46, 7.88, 10.22], [0.0, 12.57, 11.59], [0.0, 7.78, 11.59], [4.93, 10.18, 12.51], [2.46, 8.81, 12.62], [2.46, 11.54, 12.62], [1.23, 6.78, 13.62], [3.69, 6.78, 13.62], [0.01, 11.57, 14.63], [4.93, 8.81, 14.64], [2.47, 10.17, 14.73], [2.46, 7.76, 15.65], [2.48, 12.55, 15.68], [1.27, 10.18, 17.0], [3.73, 10.17, 16.98], [0.02, 12.39, 17.04], [0.01, 7.86, 16.99], [2.52, 12.66, 18.49], [2.44, 7.82, 18.37], [2.64, 10.26, 19.32], [4.92, 8.9, 19.25], [0.2, 11.53, 19.49], [3.58, 5.4, 31.71], [1.43, 2.75, 31.7], [0.04, 0.68, 31.38], [1.22, 5.24, 30.68], [3.79, 2.91, 30.68], [2.5, 0.68, 30.05], [1.33, 3.0, 29.23], [3.67, 5.16, 29.24], [0.04, 0.69, 28.65], [1.34, 5.23, 28.0], [3.67, 2.92, 28.0], [2.5, 0.69, 27.4], [3.74, 5.23, 26.64], [1.27, 2.93, 26.64], [0.03, 0.69, 25.94], [3.8, 2.95, 25.22], [1.22, 5.24, 25.35], [2.5, 0.68, 24.61], [3.89, 5.22, 23.92], [1.2, 2.92, 24.02], [0.02, 0.73, 23.4], [1.44, 5.14, 22.77], [3.84, 2.99, 22.45], [2.54, 0.7, 21.74], [1.38, 3.0, 21.39], [4.65, 5.07, 20.93], [0.07, 0.71, 20.73], [3.58, 12.18, 31.71], [1.43, 9.53, 31.7], [0.04, 7.47, 31.38], [1.22, 12.02, 30.68], [3.79, 9.7, 30.68], [2.5, 7.47, 30.05], [1.33, 9.78, 29.23], [3.67, 11.95, 29.24], [0.04, 7.47, 28.65], [1.34, 12.02, 28.0], [3.67, 9.71, 28.0], [2.5, 7.47, 27.4], [3.74, 12.02, 26.64], [1.27, 9.71, 26.64], [0.04, 7.49, 25.9], [3.8, 9.74, 25.19], [1.2, 11.99, 25.23], [2.51, 7.47, 24.56], [3.76, 11.97, 23.92], [1.25, 9.74, 23.88], [0.04, 7.47, 23.39], [1.19, 12.1, 22.54], [3.77, 9.71, 22.36], [3.55, 7.16, 20.51], [1.29, 9.87, 21.27], [3.56, 12.15, 21.32], [1.11, 7.25, 21.06]], "largest_force_eV_per_A": 0.056}, "notes_on_the_results": {"warnings": ["The joined cell has rearranged, moving an atom of Si in TaSi₂ by 1.7 Å, and another search could end elsewhere."]}, "run_times": ["structure search with the learned potential PET-MAD and D3 (118 atoms): 471 s on 16 vCPUs (AMD EPYC).", "r²SCAN+rVV10 relaxation of a slab in our DFT code, 7 runs (54 to 118 atoms): 67 to 515 s each on 16 vCPUs (Intel Xeon).", "r²SCAN+rVV10 single point of a slab in our DFT code, 7 runs (54 to 118 atoms): 67 to 707 s each on 16 vCPUs (Intel Xeon)."]}